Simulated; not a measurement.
{"material": "amorphous Si₆₂C₃₈ at 2.555 g/cm³", "nominal_atomic_percent": {"C": 38.0, "Si": 62.0}, "how_its_cells_were_made": "Learned potentials (NEPs) cooled 6 melts of about 100 atoms (starting temperature 3300 to 3700 K) at 30 to 120 K/ps, at the stated density. Of several coolings of each, the amorphous one of lowest energy was annealed by the learned potential PET-MAD. The amorphous ones were 5 from the NEP fitted to PBEsol. VASP, in r²SCAN+rVV10 without spin, then relaxed each glass's atoms at 0 K. Springs hindered gas molecules from forming while it was hot. The density is an input. So fast a quench leaves far more dangling bonds than a real film has, and the composition may really crystallise or unmix.", "remarks": ["Some of these results are doubtful; see the notes after them."], "cell": "Number 2 of 5. One cell's values scatter about the glass's.", "atoms_in_the_cell": {"C": 38, "Si": 62}, "structure": {"method": "A learned potential's quench, last relaxed in r²SCAN+rVV10 by our DFT code.", "cubic_cell_side_angstrom": 11.262, "positions_angstrom": {"C": [[3.02, 5.51, 1.95], [9.87, 8.98, 7.32], [6.74, 6.31, 5.87], [8.02, 8.43, 4.4], [10.14, 5.92, 11.26], [2.65, 4.61, 7.51], [2.57, 10.02, 10.2], [8.43, 6.38, 8.49], [4.42, 8.16, 0.49], [1.36, 4.35, 4.49], [7.45, 4.17, 10.23], [1.17, 1.21, 0.35], [1.51, 4.21, 10.49], [1.6, 9.56, 7.26], [3.43, 7.42, 8.67], [11.14, 0.49, 5.91], [10.45, 8.83, 10.3], [0.45, 6.68, 8.52], [11.07, 0.19, 8.92], [0.07, 3.99, 1.94], [5.9, 4.25, 1.9], [7.27, 6.8, 0.36], [5.73, 7.0, 2.98], [10.03, 2.7, 10.92], [11.14, 9.11, 4.63], [0.28, 6.81, 2.84], [0.58, 9.69, 1.56], [1.92, 7.05, 5.72], [4.5, 5.3, 10.45], [10.13, 6.36, 5.66], [4.23, 4.96, 4.68], [2.92, 8.43, 3.03], [5.63, 1.93, 0.59], [8.61, 5.64, 3.02], [1.68, 7.18, 0.07], [3.53, 2.6, 2.94], [3.51, 11.06, 1.61], [9.55, 0.1, 0.27]], "Si": [[10.13, 0.56, 4.23], [10.67, 1.35, 7.49], [5.03, 9.87, 1.26], [5.16, 8.27, 8.67], [10.84, 4.53, 5.26], [1.84, 2.54, 3.83], [2.56, 5.24, 5.62], [0.03, 7.2, 10.33], [10.06, 7.02, 7.54], [3.14, 1.26, 8.77], [4.37, 10.62, 9.53], [4.04, 7.25, 2.1], [8.13, 9.37, 6.49], [1.58, 10.75, 8.73], [10.9, 1.05, 10.58], [8.19, 0.15, 10.2], [9.57, 1.65, 1.27], [8.5, 2.6, 9.88], [5.79, 3.9, 11.24], [3.83, 1.71, 1.27], [10.16, 9.66, 0.61], [0.46, 2.09, 1.98], [10.8, 3.6, 7.41], [9.84, 9.91, 8.99], [5.97, 4.9, 6.96], [8.63, 2.6, 7.47], [2.95, 10.29, 6.12], [6.69, 8.64, 2.96], [4.06, 5.57, 8.52], [8.41, 6.59, 4.75], [9.72, 4.1, 3.21], [1.26, 5.19, 2.77], [11.02, 4.24, 0.12], [5.24, 6.57, 4.74], [1.11, 4.84, 8.62], [0.24, 7.31, 4.71], [11.25, 9.85, 6.34], [3.27, 8.08, 4.88], [4.18, 4.36, 2.85], [8.41, 5.89, 10.46], [8.28, 8.26, 1.25], [6.35, 2.42, 2.32], [3.07, 2.78, 7.05], [1.85, 7.68, 7.58], [9.85, 6.61, 1.89], [2.7, 5.48, 0.08], [6.92, 5.81, 2.09], [2.95, 8.21, 10.47], [7.7, 4.59, 8.38], [7.06, 7.43, 7.4], [1.36, 7.99, 1.85], [1.94, 10.77, 0.58], [9.36, 9.63, 4.37], [3.03, 10.36, 3.3], [8.53, 2.12, 3.24], [5.59, 7.08, 10.76], [2.36, 2.41, 10.76], [4.84, 1.58, 3.97], [0.57, 10.35, 3.33], [4.88, 3.35, 5.61], [1.76, 1.16, 5.72], [6.01, 0.19, 11.09]]}}, "density": {"method": "It's an input.", "g_per_cm3": 2.55}, "pressure": {"method": "The static pressure at that density, in r²SCAN+rVV10 by our DFT code.", "known_error": "It was within 1.5 GPa of VASP's in 19 films. It depends on the quench, and isn't a prediction of a deposited film's stress.", "gpa": -7.0}, "thermal_conductivity": {"method": "Calculated by the harmonic theory of Allen and Feldman, in r²SCAN+rVV10 without spin, by our plane-wave PAW DFT code. That relaxed the cell's atoms again at its volume, to 0.003 eV/Å, and found its force constants by perturbation theory, at 500 eV and the k-point (¼, ¼, ¼). They were interpolated to 4×4×4 wavevectors. The long-ranged forces of the Born charges are left out in this cell, where the filled and empty levels at that k-point, which may be a defect's, lie within 0.5 eV, and the levels there are smeared by 0.05 eV. A mode's diffusivity sums its couplings to the others by the heat flux, and we gave that sum's delta function a Gaussian's standard deviation of 1.4 meV, which is four spacings of the lower half of the modes. The modes have Bose–Einstein statistics, and the structure is frozen at every temperature. Anharmonicity, the long free paths of sound waves, any electrons' heat and a film's interfaces are left out.", "known_error": "It failed its check, and can read far too low. For 17 films of silicon nitride, silicon and carbon at room temperature, it gave a median 0.7 of the measured value, and 0.4 to 1.0 for eight in ten. It told them apart no better than one constant does. Hydrogenated silicon came out at a third of the measured value, and a bulk diamond-like carbon at under a tenth. Three carbon films read 0.8 to 1.5 at room temperature, and 0.4 to 0.9 at 100 K.", "cautions": ["Some of these results are doubtful; see the notes after them."], "at_300_k_w_per_m_k": 0.923, "along_x_y_and_z_at_300_k_w_per_m_k": [0.92, 0.89, 0.959], "by_temperature_w_per_m_k": {"100 K": 0.406, "150 K": 0.622, "200 K": 0.766, "250 K": 0.86, "300 K": 0.923, "400 K": 0.996, "500 K": 1.04, "600 K": 1.06}, "notes_on_the_results": {"cautions": ["In this cell, halving or doubling the Gaussian changes the value at 100 K by 15%."]}}, "notes_on_the_results": {"remarks": ["1 of the 6 melts ended with crystallites or stacked layers, and is left out."]}, "run_times": ["r²SCAN+rVV10 relaxation, perturbation theory and Allen–Feldman sums in our DFT code (100 atoms): 451 s on 16 vCPUs (AMD EPYC)."]}